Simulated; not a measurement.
{"formula": "Mg5Pt4Ga", "space_group": "P4/mmm", "property": "electric field gradients and quadrupole couplings", "method": {"name": "r²SCAN", "program": "dft", "known_error": "These runs use's own PAW data, which differ from the ground state's."}, "notes": ["The gradients are for atoms at rest. Vzz is the tensor's principal value of largest size. A coupling is the size of eQVzz/h, for the isotope's tabulated quadrupole moment Q (Stone, IAEA, INDC(NDS)-0833, 2021). A site's number counts its element's sites in the structure's order.", "Spin–orbit coupling is left out, which can move the gradients at and beside Pt. In our tests it moved some heavy elements' by next to nothing, and Bi's in Bi₂Se₃ by over half."], "caution": "Some of these results are doubtful; see the notes after them.", "structure": {"cell": {"a": 3.19, "c": 15.682}, "sites": [["Mg", "1a", 0, 0, 0], ["Mg", "2g", 0, 0, 0.1948], ["Mg", "2g", 0, 0, 0.3883], ["Pt", "2h", 0.5, 0.5, 0.0973], ["Pt", "2h", 0.5, 0.5, 0.2945], ["Ga", "1d", 0.5, 0.5, 0.5]], "relaxed_in": "r²SCAN", "starting_structure": "a calculated one from the Alexandria database"}, "values": {"sites": {"Mg1": {"Vzz_1e21_V_per_m2": 0.11, "asymmetry": 0.0, "isotope": "25Mg", "quadrupole_coupling_size_MHz": 0.543, "highest_NQR_line_MHz": 0.163}, "Mg2": {"Vzz_1e21_V_per_m2": 0.05, "asymmetry": 0.0, "isotope": "25Mg", "quadrupole_coupling_size_MHz": 0.262, "highest_NQR_line_MHz": 0.079}, "Mg3": {"Vzz_1e21_V_per_m2": 0.29, "asymmetry": 0.0, "isotope": "25Mg", "quadrupole_coupling_size_MHz": 1.37, "highest_NQR_line_MHz": 0.412}, "Pt1": {"Vzz_1e21_V_per_m2": -4.22, "asymmetry": 0.0, "Vzz_axis": "along c"}, "Pt2": {"Vzz_1e21_V_per_m2": -0.97, "asymmetry": 0.0, "Vzz_axis": "along c"}, "Ga": {"Vzz_1e21_V_per_m2": 0.64, "asymmetry": 0.0, "isotope": "69Ga", "quadrupole_coupling_size_MHz": 2.63, "highest_NQR_line_MHz": 1.32}}}, "ground_state": {"method": "r²SCAN", "program": "dft", "energy_above_hull_meV_per_atom": 85, "magnetic_order": "none"}, "notes_on_the_results": {"notes": ["At Pt2, a coarser mesh of k-points changes the gradient by 9%.", "By Löwdin's projections in the DFT code, Pt1's d orbitals hold 9.44 electrons, and dxy + dx²−y² − (dxz + dyz)/2 − dz² is +0.02, with z along the axis of Vzz; Pt2's d orbitals hold 9.42 electrons, and dxy + dx²−y² − (dxz + dyz)/2 − dz² is +0.02, with z along the axis of Vzz. These counts move charge from anions to cations, so they compare only between sites with like neighbours, and to about 0.03 electron. A positive imbalance makes Vzz more positive, but uneven p orbitals, which aren't counted, often outweigh it.", "The gradient at Pt1 and Pt2 is what is left of large parts that cancel.", "At Mg1, Mg2, Mg3 and Ga, a coarser mesh of k-points may change the gradient by up to a quarter, or by 0.04 × 10²¹ V/m² where it is small.", "We haven't compared a gradient at Pt1 and Pt2 with measurement, so the known error doesn't cover it.", "The remaining notes are on the crystal's structure and ground state.", "Started from a learned potential's guess instead, DFT relaxes the crystal into another form, with space group P4/mmm and 16.06 Å³ per atom, which is 21 meV per atom lower, and which the energy above the hull doesn't count."]}, "run_times": {"this_property": ["r²SCAN single point with electric field gradients (10 atoms, 2,592 k-points): 58 s on 4 vCPUs (Intel Xeon).", "r²SCAN single point with electric field gradients on a coarser k-mesh as a check (10 atoms, 1,176 k-points): 80 s on 4 vCPUs (Intel Xeon).", "r²SCAN single point (10 atoms, 576 k-points): 26 s on 4 vCPUs (AMD EPYC).", "Together these used 11 vCPU-minutes."]}}